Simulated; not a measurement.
{"formula": "Rb2K3RuO6", "space_group": "C2/m", "property": "relaxed structure and formation energy", "method": {"name": "r²SCAN", "program": "dft", "known_error": "On oxides and halides in our tests, it missed measured formation enthalpies by 0.07 eV per atom and volumes by 1% on average. Its competing phases and elements may have used any of our builds. Put on one zero, their energies agreed within 0.13 meV per atom in nine of ten, but about one magnetic run in fifty ended in another state."}, "notes": ["A learned potential took the relaxation's first steps, and DFT finished it. No distortion of lower symmetry was looked for, except any that an order of spins or orbitals brings, so the crystal may be unstable against one.", "The hull is built from a list of measured and predicted phases of these elements, in the same method. Most of those were relaxed by a learned potential and then loosely by DFT, which in a few left the potential's cell as it was.", "In our tests the cohesive energies of 22 transition metals missed by 0.4 eV per atom on average, and a compound carries its elements' errors in proportion.", "A label such as K1 counts that element's sites, in the structure's order.", "The formation energy is relative to bcc Rb, bcc K, hcp Ru and O₂ molecules.", "Our list of phases has no other structure of this formula, so none was compared.", "Its gap is called direct or indirect in the zone of the magnetic cell, which is twice as large as the crystal's primitive cell and folds its bands.", "The calculation leaves out spin–orbit coupling, which is strong on Ru, and can change or remove the moments, and with them the order and any gap.", "r²SCAN can choose the wrong magnetic order, or give one to a crystal that really has none."], "caution": "Some of these results are doubtful; see the notes after them.", "values": {"formation_energy_eV_per_atom": -1.354, "energy_above_hull_meV_per_atom": 80, "cohesive_energy_eV_per_atom": 3.64, "band_gap_eV": 0.15, "gap_is_direct": false, "least_direct_gap_eV": 0.18, "density_g_per_cm3": 3.81, "volume_Å3_per_atom": 17.61, "magnetic_order": "antiferromagnetic", "kind_of_order_is_decided_in_this_method": true, "net_moment_μB_per_formula_unit": 0.0, "dimensions_of_bonding": 3, "is_polar": false, "nearest_neighbours_Å": {"Ru–O": 1.87, "K–O": 2.58, "Rb–O": 2.77}, "neighbours": {"Rb": "6 O (4 at 2.77 and 2 at 2.79 Å)", "K1": "6 O (4 at 2.61 and 2 at 3.34 Å) [2 more O at 3.97 Å]", "K2": "6 O (2 at 2.58, 2 at 2.59 and 2 at 3.33 Å)", "Ru": "6 O (2 at 1.87 and 4 at 1.93 Å) [RuO₆ octahedron]", "O1": "1 Ru at 1.87 Å, 3 K (2 at 2.59 and 1 at 3.34 Å) and 2 Rb at 2.77 Å", "O2": "1 Ru at 1.93 Å, 3 K (1 at 2.58, 1 at 2.61 and 1 at 3.33 Å) and 2 Rb at 2.77 and 2.79 Å"}, "shortest_distances_of_other_pairs_Å": {"K–Ru": 3.56, "Rb–K": 3.59, "K–K": 3.64, "Rb–Rb": 3.77, "Rb–Ru": 3.77}, "lowest_mixture_of_other_formulas": [{"formula": "K4RuO5", "space_group": "P-1", "share_of_atoms": 0.625, "formation_energy_eV_per_atom": -1.508, "structure_is_by_analogy": true}, {"formula": "Rb4RuO5", "space_group": "P-1", "share_of_atoms": 0.208, "formation_energy_eV_per_atom": -1.461, "structure_is_by_analogy": true}, {"formula": "Rb2O2", "space_group": "Immm", "share_of_atoms": 0.167, "formation_energy_eV_per_atom": -1.125, "structure_is_from": "the Materials Project"}], "energy_above_that_mixture_meV_per_atom": 80}, "structure": {"cell": {"a": 6.533, "b": 11.317, "c": 6.122, "beta": 110.93}, "sites": [["Rb", "4g", 0, 0.1668, 0], ["K", "2c", 0, 0, 0.5], ["K", "4h", 0, 0.3392, 0.5], ["Ru", "2b", 0, 0.5, 0], ["O", "4i", 0.3267, 0, 0.1861], ["O", "8j", 0.1845, 0.3798, 0.198]], "relaxed_in": "r²SCAN", "before_relaxation": {"source": "a calculated one from the Alexandria database", "space_group": "C2/m", "cell": {"a": 6.629, "b": 11.49, "c": 6.28, "beta": 111.52}, "sites": [["Rb", "4g", 0, 0.1685, 0], ["K", "2c", 0, 0, 0.5], ["K", "4h", 0, 0.3446, 0.5], ["Ru", "2b", 0, 0.5, 0], ["O", "4i", 0.3219, 0, 0.1845], ["O", "8j", 0.1843, 0.3805, 0.1979]]}}, "notes_on_the_results": {"notes": ["Without a U, the gap in r²SCAN of a compound with moments on an open d shell can be several times too narrow."]}, "run_times": {"relaxation_and_ground_state": ["The learned potential PET-MAD, first guess at the structure, which DFT may not use (12 atoms): 12 s on 4 vCPUs (Intel Xeon).", "r²SCAN single point, 5 runs (12 atoms): from 19 s (96 k-points, light settings) to 67 s (96 k-points, spin-polarised, light settings) on 4 vCPUs (Intel Xeon), summing to 2.8 min.", "r²SCAN single point, 10 runs (spin-polarised): from 6 s (24 atoms, 48 k-points, light settings) to 1.8 min (48 atoms, 48 k-points, light settings) on 16 vCPUs, summing to 5.6 min.", "r²SCAN relaxation, 2 runs (spin-polarised): 16 s (24 atoms, 48 k-points, 4 steps) and 93 s (12 atoms, 192 k-points, 6 steps) on 16 vCPUs (Intel Xeon).", "r²SCAN single point with band energies, 3 runs (24 atoms, 256 k-points, spin-polarised): from 98 s (bands at 55 k-points) to 2.2 min (bands at 17 k-points) on 16 vCPUs (Intel Xeon), summing to 5.8 min.", "Together these used 3.7 vCPU-hours."]}}